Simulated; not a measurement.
{"formula": "AgGaP2Se6", "space_group": "Pbca", "property": "electric field gradients and quadrupole couplings", "method": {"name": "r²SCAN+rVV10", "program": "dft", "known_error": "In our tests on 74 crystals, 83 quadrupole couplings of various elements lay typically 10% from the measured ones, and within 25% four times in five, though small ones can be far off."}, "notes": ["The gradients are for atoms at rest. Vzz is the tensor's principal value of largest size. A coupling is the size of eQVzz/h, for the isotope's tabulated quadrupole moment Q (Stone, IAEA, INDC(NDS)-0833, 2021). A site's number counts its element's sites in the structure's order.", "The remaining notes are on the crystal's structure and ground state.", "r²SCAN+rVV10 puts Cu's and Ag's filled d levels too high, so such a compound's gap is typically 0.6 to 1.1 eV too narrow, and can close."], "caution": "Some of these results are doubtful; see the notes after them.", "structure": {"cell": {"a": 7.482, "b": 12.144, "c": 22.594}, "sites": [["Ag", "8c", 0.1395, 0.0907, 0.0129], ["Ga", "8c", 0.23, 0.633, 0.8416], ["P", "8c", 0.0414, 0.6014, 0.3436], ["P", "8c", 0.2384, 0.133, 0.4123], ["Se", "8c", 0.0308, 0.2333, 0.6917], ["Se", "8c", 0.0386, 0.2352, 0.366], ["Se", "8c", 0.1272, 0.535, 0.9309], ["Se", "8c", 0.1579, 0.7009, 0.4937], ["Se", "8c", 0.1788, 0.0127, 0.1192], ["Se", "8c", 0.1851, 0.5086, 0.2729]], "relaxed_in": "r²SCAN+rVV10", "starting_structure": "a measured one from the Crystallography Open Database"}, "values": {"sites": {"Ag": {"Vzz_1e21_V_per_m2": 9.48, "asymmetry": 0.27}, "Ga": {"Vzz_1e21_V_per_m2": -2.66, "asymmetry": 0.74, "Vzz_axis": "at 26° to its shortest bond (to Se)", "isotope": "69Ga", "quadrupole_coupling_size_MHz": 11.0, "highest_NQR_line_MHz": 5.97}, "P1": {"Vzz_1e21_V_per_m2": -2.21, "asymmetry": 0.28}, "P2": {"Vzz_1e21_V_per_m2": -1.66, "asymmetry": 0.4}, "Se1": {"Vzz_1e21_V_per_m2": -42.2, "asymmetry": 0.95}, "Se2": {"Vzz_1e21_V_per_m2": -42.8, "asymmetry": 0.85}, "Se3": {"Vzz_1e21_V_per_m2": 38.4, "asymmetry": 0.63}, "Se4": {"Vzz_1e21_V_per_m2": 45.3, "asymmetry": 0.39}, "Se5": {"Vzz_1e21_V_per_m2": 46.2, "asymmetry": 0.4}, "Se6": {"Vzz_1e21_V_per_m2": -42.0, "asymmetry": 0.82}}}, "ground_state": {"method": "r²SCAN+rVV10", "program": "dft", "energy_above_hull_meV_per_atom": 0, "magnetic_order": "none"}, "notes_on_the_results": {"notes": ["By Löwdin's projections, Ga's p orbital along the axis of Vzz holds 0.59 electrons, and the two across it 0.58 each on average. These counts move charge from anions to cations, so they compare only between sites with like neighbours, and to about 0.03 electron. In our tests an imbalance of under 0.2 electron followed the gradient poorly.", "Where the asymmetry is near 1, Vzz's sign and axis say little."]}, "run_times": {"this_property": ["r²SCAN+rVV10 single point with electric field gradients (80 atoms, 24 k-points): 2.4 min on 16 vCPUs (Intel Xeon).", "r²SCAN+rVV10 single point (80 atoms, 24 k-points): 5.2 min on 16 vCPUs (AMD EPYC).", "Together these used 2.0 vCPU-hours."]}}